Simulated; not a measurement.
{"formula": "TiCuAgZn", "space_group": "F-43m", "property": "relaxed structure and formation energy", "method": {"name": "r²SCAN", "program": "dft", "known_error": "On alloys and other crystals with few anions or none in our tests, it missed measured formation enthalpies by 0.05 eV per atom and volumes by 1.5% on average. Its competing phases and elements may have used any of our builds. Put on one zero, their energies agreed within 0.13 meV per atom in nine of ten, but about one magnetic run in fifty ended in another state."}, "notes": ["A learned potential took the relaxation's first steps, and DFT finished it. No distortion of lower symmetry was looked for, except any that an order of spins or orbitals brings, so the crystal may be unstable against one.", "The hull is built from a list of measured and predicted phases of these elements, in the same method. Most of those were relaxed by a learned potential and then loosely by DFT, which in a few left the potential's cell as it was.", "In our tests the cohesive energies of 22 transition metals missed by 0.4 eV per atom on average, and a compound carries its elements' errors in proportion.", "The states at the Fermi level are averaged over about 0.1 eV.", "The formation energy is relative to ω-Ti (lower in r²SCAN than its usual form), fcc Cu, fcc Ag and hcp Zn.", "Our list of phases has no other structure of this formula, so none was compared."], "values": {"formation_energy_eV_per_atom": -0.039, "energy_above_hull_meV_per_atom": 122, "cohesive_energy_eV_per_atom": 3.27, "band_gap_eV": 0.0, "states_at_fermi_level_per_eV_per_atom": 0.44, "unenhanced_sommerfeld_coefficient_mJ_per_K2_per_mol_of_atoms": 1.03, "density_g_per_cm3": 8.08, "volume_Å3_per_atom": 14.63, "magnetic_order": "none", "dimensions_of_bonding": 3, "is_polar": false, "nearest_neighbours_Å": {"Cu–Zn": 2.67, "Ti–Ag": 2.67, "Ti–Cu": 2.67}, "neighbours": {"Ti": "4 Ag at 2.67 Å, 4 Cu at 2.67 Å and 6 Zn at 3.08 Å", "Cu": "4 Ti at 2.67 Å, 4 Zn at 2.67 Å and 6 Ag at 3.08 Å", "Ag": "4 Ti at 2.67 Å, 4 Zn at 2.67 Å and 6 Cu at 3.08 Å", "Zn": "4 Cu at 2.67 Å, 4 Ag at 2.67 Å and 6 Ti at 3.08 Å"}, "lowest_mixture_of_other_formulas": [{"formula": "TiCu2Zn", "space_group": "Fm-3m", "share_of_atoms": 0.5, "formation_energy_eV_per_atom": -0.19, "structure_is_from": "the Materials Project"}, {"formula": "TiZn", "space_group": "P4/mmm", "share_of_atoms": 0.25, "formation_energy_eV_per_atom": -0.263, "structure_is_by_analogy": true}, {"formula": "Ag", "share_of_atoms": 0.25}], "energy_above_that_mixture_meV_per_atom": 122}, "structure": {"cell": {"a": 6.164}, "sites": [["Ti", "4a", 0, 0, 0], ["Cu", "4c", 0.25, 0.25, 0.25], ["Ag", "4d", 0.75, 0.75, 0.75], ["Zn", "4b", 0.5, 0.5, 0.5]], "relaxed_in": "r²SCAN", "before_relaxation": {"source": "a calculated one from the Open Quantum Materials Database", "space_group": "F-43m", "cell": {"a": 6.216}, "sites": [["Ti", "4a", 0, 0, 0], ["Cu", "4c", 0.25, 0.25, 0.25], ["Ag", "4d", 0.75, 0.75, 0.75], ["Zn", "4b", 0.5, 0.5, 0.5]]}}, "notes_on_the_results": {"notes": ["No lower state came from starting with parallel or opposed spins."]}, "run_times": {"relaxation_and_ground_state": ["The learned potential PET-MAD, first guess at the structure, which DFT may not use (4 atoms): 10 s on 4 vCPUs (Intel Xeon).", "r²SCAN single point, 7 runs: from 6 s (4 atoms, 8×8×8 k-mesh, light settings) to 27 s (8 atoms, 256 k-points, spin-polarised, light settings) on 4 vCPUs (Intel Xeon), summing to 1.7 min.", "r²SCAN relaxation, 2 runs (4 atoms): 12 s (9×9×9 k-mesh, 4 steps) and 20 s (15×15×15 k-mesh, 3 steps) on 4 vCPUs (Intel Xeon).", "r²SCAN single point with band energies (4 atoms, 9×9×9 k-mesh, bands at 132 k-points): 17 s on 4 vCPUs (Intel Xeon).", "Together these used 11 vCPU-minutes."]}}